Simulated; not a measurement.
{"material": "ZnO with Mg on 33.3% of the cation sites, as a (0001) film at -3% biaxial strain", "wanted": "its permittivity, stiffness and piezoelectric constants", "series": ["ZnO with n Mg on cation sites, in a cell of 48 formula units, as a film at -3% strain: the number n changes", "ZnO with 16 Mg on cation sites, in a cell of 48 formula units, as a film: the strain changes"], "method": "Plane-wave PAW DFT in our DFT code, at 0 K, in a neutral periodic cell of 48 formula units, Zn32Mg16O48, with a smooth cutoff centred at 570 eV (510 in HSE06). Structures were searched with the learned potential PET-MAD, and relaxed on the forces of r²SCAN+rVV10. The cations are in one fixed quasi-random arrangement. The film is a bulk cell with no surfaces, whose plane is held at this strain from the same composition's stress-free wurtzite phase (positive is tensile). Its height is free. Values in r²SCAN, PBEsol and LDA are each relaxed again in that functional, on its own lattice. Gaps are between the last filled and the first empty level on four k-points that include Γ, after a search for lower electronic states, and HSE06's are on the r²SCAN+rVV10 structures. Optical permittivities and Born charges are by perturbation theory, on k-points that our DFT code refines. The ions' harmonic response, the stiffness and the Berry phases are by finite differences on a shifted 2×2×2 k-mesh.", "definitions": "Permittivities are relative and at fixed strain, stiffnesses are at fixed field, and piezoelectric constants are the proper ones. All are those of one domain, with no part from moving walls, hopping defects or a change of phase. Axis 3 is c, from a cation to the anion that it bonds along c, and the tensors are averaged about it. d33f = e33/C33 and e31f = e31 − e33·C13/C33 are a clamped film's, kt² = e33²/(e33² + ε₀·ε33·C33), and the sound speed is the longitudinal one at open circuit. Stiffnesses are the slopes of the stress in the strained state, and C13 is that of σ3. The effective polar frequency is that at which one vibration with all the Born charges' strength would give the ions' part of the permittivity. The shifts are means along axis 3, for a field or a strain along it, and linearity is tested only there. Coordinations are Hoppe's effective ones.", "known_errors": ["Mean errors of r²SCAN+rVV10 against measurements at room temperature, with marks that were set beforehand: undoped wurtzites' stiffness, 5% on 15 values (mark 10%); undoped wurtzites' piezoelectric constants, 17% on 6 values (mark 20%); undoped wurtzites' static permittivity, 8% on 5 values (mark 15%); d33 in wurtzite alloys other than AlScN, 57% on 4 values (mark 30%), which misses; their gain in d33, 37% on 6 changes with doping (mark 50%); wurtzites' optical permittivity, 12% on 11 values (mark 10%) and 37% on 5 changes with doping (mark 50%), which misses.", "For ZnO and its alloys alone, the sizes were off by these amounts: static permittivity +12 to +18% (2 values); constants e +9 to +43% (3 values); constants d +71 to +122% (2 values); stiffness −19 to +14% (5 values); optical permittivity +13 to +20% (7 values).", "Most alloys' measured values are films' or resonators', and laboratories differ by up to about half, so that error may not all be the method's. Strained films, GaN's piezoelectric constants and hosts other than AlN, GaN and ZnO weren't checked against measurements.", "Against denser k-meshes, in three alloys, the semilocal permittivities, stiffnesses and e33 moved by 0.2% at most, and the shears' e by under 2%.", "In 8 polar cells VASP, along our DFT code's patterns of shifts, differed on average by 12.6% in the ions' part of ε33, 1.2% in e33 and 0.3% in C33.", "In 12 nitride alloys, the standard deviation between two or three quasi-random arrangements was 0 to 8% in e33, 1 to 12% in d33f and 0 to 5% in ε33."], "phases": {"wurtzite": {"static_permittivity_33": {"r²SCAN+rVV10": 7.55, "r²SCAN": 7.65, "PBEsol": 8.31, "LDA": 7.83}, "static_permittivity_11": {"r²SCAN+rVV10": 6.99, "r²SCAN": 7.03, "PBEsol": 7.68, "LDA": 7.31}, "optical_permittivity_33": {"r²SCAN+rVV10": 3.78, "r²SCAN": 3.75, "PBEsol": 4.23, "LDA": 4.14}, "optical_permittivity_11": {"r²SCAN+rVV10": 3.63, "r²SCAN": 3.6, "PBEsol": 4.07, "LDA": 3.98}, "e33_C_per_m2": {"r²SCAN+rVV10": 1.04, "r²SCAN": 0.99, "PBEsol": 0.98, "LDA": 1.05}, "e31_C_per_m2": {"r²SCAN+rVV10": -0.78, "r²SCAN": -0.77, "PBEsol": -0.78, "LDA": -0.8}, "e15_C_per_m2": {"r²SCAN+rVV10": -0.64, "r²SCAN": -0.61, "PBEsol": -0.61, "LDA": -0.65}, "d33f_pm_per_V": {"r²SCAN+rVV10": 3.89, "r²SCAN": 3.75, "PBEsol": 3.87, "LDA": 3.78}, "e31f_C_per_m2": {"r²SCAN+rVV10": -1.24, "r²SCAN": -1.2, "PBEsol": -1.21, "LDA": -1.27}, "thickness_coupling_kt2_percent": {"r²SCAN+rVV10": 5.7, "r²SCAN": 5.2, "PBEsol": 4.9, "LDA": 5.4}, "C33_GPa": {"r²SCAN+rVV10": 267, "r²SCAN": 264, "PBEsol": 255, "LDA": 278}, "C11_GPa": {"r²SCAN+rVV10": 218, "r²SCAN": 217, "PBEsol": 206, "LDA": 222}, "C12_GPa": {"r²SCAN+rVV10": 136, "r²SCAN": 133, "PBEsol": 128, "LDA": 141}, "C13_GPa": {"r²SCAN+rVV10": 119, "r²SCAN": 115, "PBEsol": 112, "LDA": 125}, "C44_GPa": {"r²SCAN+rVV10": 33, "r²SCAN": 34, "PBEsol": 32, "LDA": 33}, "sound_speed_along_c_km_per_s": {"r²SCAN+rVV10": 7.56, "r²SCAN": 7.53, "PBEsol": 7.38, "LDA": 7.59}, "gap_eV": {"r²SCAN+rVV10": 1.99, "r²SCAN": 2.04, "PBEsol": 1.44, "LDA": 1.55, "HSE06": 3.31}, "lattice_constants_A": {"r²SCAN+rVV10": [3.142, 5.315], "r²SCAN": [3.15, 5.326], "PBEsol": [3.147, 5.333], "LDA": [3.108, 5.275]}, "what_explains_them_in_r²SCAN+rVV10": {"c_over_a": 1.692, "mean_u": 0.3678, "least_and_most_buckling_of_a_column_A": [0.7, 0.71], "volume_per_cation_site_A3": 22.72, "density_g_per_cm3": 4.948, "by_element": {"Zn": {"coordination": 4.0, "bond_A": 1.952, "bader_charge_e": 1.27, "born_charge_11_33_e": [1.97, 2.09], "shift_against_O_pm_per_MV_per_cm": 0.25, "shift_against_O_pm_per_percent_of_strain": 1.11}, "Mg": {"coordination": 4.0, "bond_A": 1.939, "bader_charge_e": 1.73, "born_charge_11_33_e": [1.89, 1.94], "shift_against_O_pm_per_MV_per_cm": 0.19, "shift_against_O_pm_per_percent_of_strain": 1.1}, "O": {"coordination": 4.0, "bond_A": 1.948, "bader_charge_e": -1.43, "born_charge_11_33_e": [-1.94, -2.04]}}, "mean_stress_in_the_plane_GPa": -6.9, "effective_polar_frequency_11_33_per_cm": [459, 453], "ions'_part_of_the_permittivity_33": {"linear": 3.77, "between fields of ±1 MV/cm": 3.77}, "with_the_ions_clamped": {"e33_C_per_m2": -0.56, "C33_GPa": 346}, "ions'_part_of_e33_C_per_m2": {"linear": 1.6, "between strains of ±0.5%": 1.6}}}}, "changes": {"from": "ZnO with Mg on 33.3% of the cation sites, as a (0001) film at 0% biaxial strain", "the wurtzite phase's static permittivity along c": {"r²SCAN+rVV10": -0.67, "r²SCAN": -0.66, "PBEsol": -0.71, "LDA": -0.66, "methods_agree_on_the_sign": "yes"}, "the wurtzite phase's e33, in C/m²": {"r²SCAN+rVV10": -0.41, "r²SCAN": -0.4, "PBEsol": -0.4, "LDA": -0.4, "methods_agree_on_the_sign": "yes"}, "the wurtzite phase's d33 with its plane clamped, in pm/V": {"r²SCAN+rVV10": -3.45, "r²SCAN": -3.3, "PBEsol": -3.39, "LDA": -3.24, "methods_agree_on_the_sign": "yes"}, "the wurtzite phase's thickness coupling kt², in %": {"r²SCAN+rVV10": -7.0, "r²SCAN": -6.6, "PBEsol": -6.2, "LDA": -6.5, "methods_agree_on_the_sign": "yes"}, "the wurtzite phase's C33, in GPa": {"r²SCAN+rVV10": 70, "r²SCAN": 67, "PBEsol": 65, "LDA": 72, "methods_agree_on_the_sign": "yes"}}, "r²SCAN+rVV10_structure_of_the_wurtzite_phase": {"cell_A": [[9.425, 0.0, 0.0], [0.0, 10.883, 0.0], [0.0, 0.0, 10.631]], "fractional_positions": {"Zn": "0.0003 0.0000 0.9982; 0.1692 0.2491 0.9997; 0.0000 0.1654 0.2487; 0.0000 0.0002 0.4991; 0.1658 0.2519 0.5000; 0.9999 0.1681 0.7494; 0.1692 0.4172 0.7506; 0.9991 0.6657 0.2487; 0.1662 0.9161 0.2515; 0.9994 0.4986 0.5001; 0.0008 0.6672 0.7523; 0.1666 0.9160 0.7503; 0.3338 0.1663 0.2520; 0.5006 0.4161 0.2511; 0.5011 0.2502 0.5020; 0.3357 0.5012 0.0022; 0.4988 0.7505 0.0007; 0.5006 0.9173 0.2503; 0.4993 0.7491 0.5002; 0.4992 0.9160 0.7515; 0.8323 0.2492 0.9997; 0.6663 0.1652 0.2504; 0.6669 0.9986 0.5008; 0.8330 0.2502 0.5001; 0.6664 0.1674 0.7510; 0.8337 0.4176 0.7513; 0.6645 0.5001 0.0011; 0.8332 0.9155 0.2496; 0.6687 0.5002 0.5006; 0.8321 0.7486 0.5005; 0.6669 0.6675 0.7506; 0.8343 0.9176 0.7505", "Mg": "0.1665 0.4160 0.2487; 0.0005 0.4989 0.9989; 0.1659 0.7500 0.9996; 0.1642 0.7501 0.4993; 0.3318 0.0008 0.9993; 0.4993 0.2520 0.9994; 0.3333 0.0002 0.4994; 0.3329 0.1655 0.7495; 0.5009 0.4177 0.7488; 0.3333 0.6682 0.2506; 0.3332 0.5000 0.5000; 0.3326 0.6665 0.7500; 0.6680 0.0002 0.9977; 0.8328 0.4160 0.2480; 0.8342 0.7499 0.9977; 0.6668 0.6679 0.2484", "O": "0.0000 0.9990 0.1826; 0.1672 0.2499 0.1839; 0.9999 0.1670 0.4329; 0.1677 0.4177 0.4323; 0.0004 0.0009 0.6833; 0.1679 0.2502 0.6841; 0.0004 0.1673 0.9333; 0.1677 0.4171 0.9351; 0.9998 0.4977 0.1826; 0.1671 0.7494 0.1833; 0.9993 0.6661 0.4334; 0.1676 0.9163 0.4352; 0.0010 0.5001 0.6844; 0.1672 0.7493 0.6831; 0.0003 0.6656 0.9362; 0.1675 0.9159 0.9344; 0.3329 0.0000 0.1831; 0.5000 0.2499 0.1829; 0.3335 0.1666 0.4357; 0.5000 0.4171 0.4356; 0.3332 0.0003 0.6830; 0.4986 0.2508 0.6862; 0.3356 0.1661 0.9330; 0.4997 0.4168 0.9323; 0.3328 0.5012 0.1866; 0.4997 0.7497 0.1850; 0.3306 0.6663 0.4345; 0.4991 0.9167 0.4343; 0.3355 0.5011 0.6834; 0.4989 0.7494 0.6845; 0.3319 0.6676 0.9336; 0.4995 0.9184 0.9357; 0.6670 0.9995 0.1813; 0.8329 0.2497 0.1838; 0.6665 0.1657 0.4341; 0.8334 0.4161 0.4315; 0.6664 0.0001 0.6847; 0.8327 0.2509 0.6837; 0.6647 0.1667 0.9351; 0.8332 0.4171 0.9351; 0.6672 0.5009 0.1852; 0.8325 0.7492 0.1812; 0.6659 0.6666 0.4319; 0.8334 0.9159 0.4334; 0.6671 0.5006 0.6843; 0.8340 0.7504 0.6843; 0.6668 0.6675 0.9348; 0.8330 0.9160 0.9341"}}, "run_times": ["one phase's search with PET-MAD, and its r²SCAN+rVV10 relaxations in our DFT code (96 atoms): 125 s on 4 vCPUs (AMD EPYC).", "one phase's search with PET-MAD, and its r²SCAN+rVV10 relaxations in our DFT code (96 atoms): 111 s on 8 vCPUs (AMD EPYC).", "one phase's r²SCAN+rVV10 relaxations in our DFT code as a clamped film, with starts and steps from PET-MAD (96 atoms): 104 s on 8 vCPUs (AMD EPYC).", "r²SCAN+rVV10 relaxations and responses to fields and strains, for 1 phase, in our DFT code (96 atoms): 103 s on one H200.", "the phases relaxed again in r²SCAN, in our DFT code, with steps from PET-MAD (96 atoms): 94 s on 8 vCPUs (AMD EPYC).", "r²SCAN relaxations and responses to fields and strains, for 1 phase, in our DFT code (96 atoms): 78 s on one H200.", "the phases relaxed again in PBEsol, in our DFT code, with steps from PET-MAD (96 atoms): 75 s on 8 vCPUs (AMD EPYC).", "PBEsol relaxations and responses to fields and strains, for 1 phase, in our DFT code (96 atoms): 72 s on one H200.", "the phases relaxed again in LDA, in our DFT code, with steps from PET-MAD (96 atoms): 61 s on 8 vCPUs (AMD EPYC).", "LDA relaxations and responses to fields and strains, for 1 phase, in our DFT code (96 atoms): 57 s on one H200.", "HSE06 single points in our DFT code, with a search for lower electronic states (96 atoms): 15 s on one H200."]}